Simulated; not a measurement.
{"formula": "Pt5Al", "space_group": "C2/m", "property": "orbital make-up of the electronic states", "method": {"name": "r²SCAN, with Löwdin's projections of the states", "program": "our DFT code", "known_error": "In our tests on 61 crystals, our DFT code and VASP agreed within 0.05 eV on a centre and 1 point on a share nine times in ten, but another choice of orbitals often changes a share by 10 to 60% of itself, and typically moves a centre by 0.1 eV, or by 0.3 for an early metal's d and 0.7 for a metal's p."}, "notes": ["Our DFT code projects the states on free atoms' orbitals, made orthogonal by Löwdin's method, and our own script averages over energy, so counts and shares are approximate.", "A shell's centre is the mean energy of the middle 80% of its filled states, over all its element's atoms, and its marks are the means around their 10% and 90% points. Its count includes its share of the bonds, so a formally empty shell has one too.", "Energies are from the Fermi level, and states are counted down to −12 eV, or −17 for Al 3p. A shell may have gaps between its marks, so its centre is a mean and needn't be a level. Weight in a distant band can pull a mark far out, and the centre too.", "Densities of states are of both spins, and are converged to about 5%, except beside narrow peaks and in dips. Those at the Fermi level are averaged over about 0.1 eV, so beside a steep edge they take in its tail.", "The rest of the states lies in shells that aren't named, such as most elements' outer s, or in no orbital, as between the atoms. Most metals' empty p shells aren't projected on, so their neighbours' counts and shares take in part of that weight.", "These states are calculated without spin–orbit coupling, which would split Pt 5d."], "caution": "The crystal's structure or ground state is in some doubt; see the notes after the results.", "structure": {"cell": {"a": 11.873, "b": 2.822, "c": 5.549, "beta": 104.67}, "sites": [["Pt", "2a", 0, 0, 0], ["Pt", "4i", 0.3357, 0, 0.6672], ["Pt", "4i", 0.3438, 0, 0.1821], ["Al", "2c", 0, 0, 0.5]], "relaxed_in": "r²SCAN", "starting_structure": "a calculated one from the Alexandria database"}, "values": {"filled_shells": {"Pt 5d": {"electrons_per_atom": 9.0, "centre_eV": -3.53, "lower_mark_eV": -6.2, "upper_mark_eV": -0.9}, "Al 3p": {"electrons_per_atom": 2.2, "centre_eV": -5.21, "lower_mark_eV": -8.3, "upper_mark_eV": -1.7}}, "states_at_the_fermi_level_per_eV_per_atom": 0.82, "mean_states_per_eV_per_atom_in_ranges_from_the_fermi_level": {"−1.5 to 0 eV": 0.95, "−0.3 to 0 eV": 0.85, "0 to 0.3 eV": 0.64, "0 to 1.5 eV": 0.42}, "shares_at_the_fermi_level_percent": {"Pt 5d": 91, "Al 3p": 3, "the rest": 6}, "states_at_the_fermi_level_per_eV_per_atom_of_its_element": {"Pt 5d": 0.89, "Al 3p": 0.13}}, "ground_state": {"method": "r²SCAN", "program": "our DFT code", "energy_above_hull_meV_per_atom": 42, "magnetic_order": "none"}, "notes_on_the_results": {"notes": ["Within 1.5 eV of the Fermi level the density of states, per eV and atom and averaged over about 0.1 eV, is highest (1.50) at the lower end of that range. Within 1.5 eV of the Fermi level it is lowest (0.31) at +1.45 eV.", "The remaining notes are on the crystal's structure and ground state.", "Another structure of this formula, one built by analogy with a form of Pd₅Al, in space group Pnma, lies 33 meV per atom below the crystal."]}, "run_times": {"this_property": ["Our DFT code, r²SCAN single point with density of states (6 atoms, 1,183 k-points, 6,912-point k-mesh for the density of states): 50 s on 16 vCPUs (Intel Xeon)."]}}